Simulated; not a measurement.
{"formula": "Rb2Pb4O7", "space_group": "P-1", "property": "orbital make-up of the electronic states", "method": {"name": "r²SCAN, with Löwdin's projections of the states", "program": "our DFT code", "known_error": "In our tests on 61 crystals, our DFT code and VASP agreed within 0.05 eV on a centre and 1 point on a share nine times in ten, but another choice of orbitals often changes a share by 10 to 60% of itself, and typically moves a centre by 0.1 eV, or by 0.3 for an early metal's d and 0.7 for a metal's p."}, "notes": ["Our DFT code projects the states on free atoms' orbitals, made orthogonal by Löwdin's method, and our own script averages over energy, so counts and shares are approximate.", "A shell's centre is the mean energy of the middle 80% of its filled states, over all its element's atoms, and its marks are the means around their 10% and 90% points. Its count includes its share of the bonds, so a formally empty shell has one too.", "What a shell has below the lowest energy that is counted, as in the 2s bands of N, O and F, is left out, so its count can be short.", "Energies are from the valence-band top, and states are counted down to −12 eV, or −17 for Rb 4p and Pb 6s. A shell may have gaps between its marks, so its centre is a mean and needn't be a level. Weight in a distant band can pull a mark far out, and the centre too.", "The shares of the highest filled and the lowest empty state are means over any states that are degenerate with them. Those within 0.3 eV can differ, since a flatter band nearby can outweigh that state.", "The rest of the states lies in shells that aren't named, such as most elements' outer s, or in no orbital, as between the atoms. Most metals' empty p shells aren't projected on, so their neighbours' counts and shares take in part of that weight.", "These states are calculated without spin–orbit coupling, which would split Pb 6p and Rb 4p.", "The remaining notes are on the crystal's structure and ground state.", "The gap in r²SCAN is typically 20 to 30% too narrow, by our tests."], "values": {"filled_shells": {"Rb 4p": {"electrons_per_atom": 6.0, "centre_eV": -9.85, "lower_mark_eV": -10.4, "upper_mark_eV": -9.4}, "Pb 6s": {"electrons_per_atom": 1.3, "centre_eV": -6.52, "lower_mark_eV": -7.6, "upper_mark_eV": -1.7}, "Pb 6p": {"electrons_per_atom": 1.1, "centre_eV": -2.81, "lower_mark_eV": -4.6, "upper_mark_eV": -0.8}, "O 2p": {"electrons_per_atom": 5.0, "centre_eV": -2.1, "lower_mark_eV": -5.2, "upper_mark_eV": -0.9}}, "shares_within_0.3_eV_of_the_valence_band_top_percent": {"O 2p": 63, "Pb 6s": 20, "Pb 6p": 14, "the rest": 3}, "shares_within_0.3_eV_of_the_conduction_band_bottom_percent": {"O 2p": 44, "Pb 6s": 25, "Pb 6p": 9, "the rest": 22}, "shares_of_the_highest_filled_state_percent": {"O 2p": 66, "Pb 6s": 21, "Pb 6p": 11, "the rest": 2}, "shares_of_the_lowest_empty_state_percent": {"O 2p": 42, "Pb 6s": 21, "Pb 6p": 10, "the rest": 27}}, "structure": {"cell": {"a": 6.685, "b": 7.393, "c": 10.446, "alpha": 101.59, "beta": 99.19, "gamma": 90.01}, "sites": [["Rb", "2i", 0.0764, 0.3309, 0.3148], ["Rb", "2i", 0.4185, 0.6685, 0.685], ["Pb", "2i", 0.0924, 0.8512, 0.3755], ["Pb", "2i", 0.2423, 0.1079, 0.9678], ["Pb", "2i", 0.2659, 0.6622, 0.0635], ["Pb", "2i", 0.4043, 0.1494, 0.6237], ["O", "2i", 0.0463, 0.8464, 0.1668], ["O", "2i", 0.1497, 0.9376, 0.5965], ["O", "2i", 0.1542, 0.3365, 0.6197], ["O", "2i", 0.2277, 0.8115, 0.9043], ["O", "2i", 0.3412, 0.6614, 0.3666], ["O", "2i", 0.3517, 0.0626, 0.4043], ["O", "2i", 0.4621, 0.1556, 0.8328]], "relaxed_in": "r²SCAN", "starting_structure": "a calculated one from the Materials Project"}, "ground_state": {"method": "r²SCAN", "program": "our DFT code", "energy_above_hull_meV_per_atom": 0, "magnetic_order": "none"}, "notes_on_the_results": {"notes": ["The highest energy at which Rb 4p holds most of the states is −9.15 eV, and the next band begins 1.40 eV above that."]}, "run_times": {"this_property": ["Our DFT code, r²SCAN single point with density of states (26 atoms, 48 k-points, 432-point k-mesh for the density of states): 2.0 min on 16 vCPUs (AMD EPYC)."]}}